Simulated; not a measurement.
{"formula": "MgTiPt", "space_group": "P-3m1", "property": "electric field gradients and quadrupole couplings", "method": {"name": "r²SCAN", "program": "dft", "known_error": "These runs use's own PAW data, which differ from the ground state's."}, "notes": ["The gradients are for atoms at rest. Vzz is the tensor's principal value of largest size. A coupling is the size of eQVzz/h, for the isotope's tabulated quadrupole moment Q (Stone, IAEA, INDC(NDS)-0833, 2021). A site's number counts its element's sites in the structure's order.", "Spin–orbit coupling is left out, which can move the gradients at and beside Pt. In our tests it moved some heavy elements' by next to nothing, and Bi's in Bi₂Se₃ by over half.", "We haven't compared a gradient at Pt with measurement, so the known error doesn't cover it."], "caution": "Some of these results are doubtful; see the notes after them.", "values": {"sites": {"Mg1": {"Vzz_1e21_V_per_m2": -0.18, "asymmetry": 0.0, "isotope": "25Mg", "quadrupole_coupling_size_MHz": 0.848, "highest_NQR_line_MHz": 0.254}, "Mg2": {"Vzz_1e21_V_per_m2": -0.16, "asymmetry": 0.0, "isotope": "25Mg", "quadrupole_coupling_size_MHz": 0.789, "highest_NQR_line_MHz": 0.237}, "Ti": {"Vzz_1e21_V_per_m2": 2.19, "asymmetry": 0.0, "isotope": "49Ti", "quadrupole_coupling_size_MHz": 13.1, "highest_NQR_line_MHz": 2.8}, "Pt": {"Vzz_1e21_V_per_m2": 11.8, "asymmetry": 0.0, "Vzz_axis": "along c (towards a neighbouring Ti)"}}}, "structure": {"cell": {"a": 4.517, "c": 5.663}, "sites": [["Mg", "1a", 0, 0, 0], ["Mg", "1b", 0, 0, 0.5], ["Ti", "2d", "1/3", "2/3", 0.2053], ["Pt", "2d", "1/3", "2/3", 0.7449]], "relaxed_in": "r²SCAN", "starting_structure": "a calculated one from the Open Quantum Materials Database"}, "ground_state": {"method": "r²SCAN", "program": "dft", "energy_above_hull_meV_per_atom": 34, "magnetic_order": "none"}, "notes_on_the_results": {"notes": ["By Löwdin's projections in the DFT code, Pt's d orbitals hold 9.03 electrons, and dxy + dx²−y² − (dxz + dyz)/2 − dz² is −0.01, with z along the axis of Vzz. These counts move charge from anions to cations, so they compare only between sites with like neighbours, and to about 0.03 electron. A positive imbalance makes Vzz more positive, but uneven p orbitals, which aren't counted, often outweigh it.", "The gradient at Pt is what is left of large parts that cancel.", "At Mg1, Mg2 and Ti, a coarser mesh of k-points may change the gradient by up to a quarter, or by 0.04 × 10²¹ V/m² where it is small."]}, "run_times": {"this_property": ["r²SCAN single point with electric field gradients (6 atoms, 3,888 k-points): 74 s on 4 vCPUs (Intel Xeon).", "r²SCAN single point with electric field gradients on a coarser k-mesh as a check (6 atoms, 2,112 k-points): 48 s on 4 vCPUs (Intel Xeon).", "r²SCAN single point (6 atoms, 972 k-points): 13 s on 4 vCPUs (AMD EPYC).", "Together these used 9.0 vCPU-minutes."]}}